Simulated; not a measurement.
{"formula": "C14H14IN3", "space_group": "P-1", "property": "relaxed structure and formation energy", "method": {"name": "r²SCAN+rVV10", "program": "dft", "known_error": "On molecular and organic crystals with hydrogen in our tests, none with a Hubbard U, it put 14 formation energies 0.1 eV per atom below their measured enthalpies, and made volumes 5% too small, on average. Its competing phases and elements may have used any of our builds. Put on one zero, their energies agreed within 0.13 meV per atom in nine of ten, but about one magnetic run in fifty ended in another state."}, "notes": ["The values with spin–orbit coupling rest on a further run, with no atom moved. All the others leave it out.", "The hull is built from a list of measured and predicted phases of these elements, in the same method. Most of those were relaxed by a learned potential and then loosely by DFT, which in a few left the potential's cell as it was.", "The formation energy leaves out zero-point energy, which matters with so much hydrogen.", "The cohesive energy is relative to free atoms, and not to free molecules.", "An organic compound can lie far above the hull and still keep, since its bonds change only over high barriers.", "The groups are judged by their atoms' distances, and leave out bonds to metals.", "A label such as C1 counts that element's sites, in the structure's order.", "The formation energy is relative to graphite, H₂ molecules, N₂ molecules and solid I₂.", "Our list of phases has no other structure of this formula, so none was compared.", "With spin–orbit coupling a gap in r²SCAN+rVV10 is usually too narrow, so it needn't be nearer the real one than the gap without."], "caution": "Some of these results are doubtful; see the notes after them.", "structure": {"cell": {"a": 7.519, "b": 9.856, "c": 9.978, "alpha": 65.11, "beta": 73.58, "gamma": 76.7}, "sites": [["C", "2i", 0.0181, 0.4001, 0.2646], ["C", "2i", 0.1365, 0.6999, 0.0044], ["C", "2i", 0.2069, 0.5525, 0.0172], ["C", "2i", 0.2124, 0.8128, 0.8732], ["C", "2i", 0.2335, 0.0781, 0.3185], ["C", "2i", 0.2427, 0.9236, 0.3874], ["C", "2i", 0.2601, 0.1468, 0.1609], ["C", "2i", 0.2669, 0.3077, 0.0775], ["C", "2i", 0.2896, 0.0543, 0.0798], ["C", "2i", 0.2972, 0.9007, 0.155], ["C", "2i", 0.288, 0.6726, 0.3813], ["C", "2i", 0.3446, 0.5167, 0.9028], ["C", "2i", 0.3541, 0.7797, 0.7604], ["C", "2i", 0.422, 0.6326, 0.7729], ["H", "2i", -0.0596, 0.3094, 0.2875], ["H", "2i", 0.0286, 0.7255, 0.0924], ["H", "2i", 0.0789, 0.3761, 0.361], ["H", "2i", 0.0777, 0.4954, 0.7537], ["H", "2i", 0.1639, 0.9305, 0.8556], ["H", "2i", 0.1543, 0.6386, 0.3925], ["H", "2i", 0.2165, 0.1409, 0.3892], ["H", "2i", 0.2306, 0.8648, 0.5081], ["H", "2i", 0.3199, 0.6381, 0.4916], ["H", "2i", 0.3064, 0.1032, 0.9577], ["H", "2i", 0.3261, 0.8231, 0.0983], ["H", "2i", 0.4111, 0.8728, 0.6616], ["H", "2i", 0.4009, 0.6252, 0.3114], ["H", "2i", 0.4697, 0.3897, 0.3164], ["N", "2i", 0.1621, 0.417, 0.1285], ["N", "2i", 0.2752, 0.8373, 0.3065], ["N", "2i", 0.377, 0.3634, 0.9425], ["I", "2i", 0.2437, 0.2335, 0.6306]], "relaxed_in": "r²SCAN+rVV10", "before_relaxation": {"source": "a measured one from the Crystallography Open Database", "space_group": "P-1", "cell": {"a": 7.705, "b": 9.926, "c": 10.177, "alpha": 64.89, "beta": 72.93, "gamma": 76.39}, "sites": [["C", "2i", 0.026, 0.3957, 0.2645], ["C", "2i", 0.1369, 0.6955, 0.0047], ["C", "2i", 0.2076, 0.5494, 0.0175], ["C", "2i", 0.2082, 0.8076, 0.877], ["C", "2i", 0.2505, 0.0736, 0.3135], ["C", "2i", 0.2598, 0.9226, 0.3784], ["C", "2i", 0.266, 0.1442, 0.161], ["C", "2i", 0.27, 0.307, 0.0779], ["C", "2i", 0.287, 0.0551, 0.0807], ["C", "2i", 0.296, 0.9044, 0.1519], ["C", "2i", 0.2976, 0.672, 0.3724], ["C", "2i", 0.3426, 0.515, 0.9062], ["C", "2i", 0.3473, 0.7748, 0.7646], ["C", "2i", 0.4152, 0.6306, 0.7768], ["H", "2i", 0.0225, 0.2909, 0.3245], ["H", "2i", 0.0454, 0.7161, 0.0793], ["H", "2i", 0.0541, 0.4438, 0.3187], ["H", "2i", 0.091, 0.5595, 0.76], ["H", "2i", 0.1644, 0.9071, 0.8639], ["H", "2i", 0.2027, 0.6374, 0.3557], ["H", "2i", 0.2337, 0.1297, 0.3707], ["H", "2i", 0.2506, 0.8759, 0.4806], ["H", "2i", 0.285, 0.6418, 0.4774], ["H", "2i", 0.2948, 0.0992, 0.9786], ["H", "2i", 0.3121, 0.8452, 0.0977], ["H", "2i", 0.3941, 0.8536, 0.6798], ["H", "2i", 0.4149, 0.6293, 0.3311], ["H", "2i", 0.4937, 0.3896, 0.2983], ["N", "2i", 0.1668, 0.4141, 0.1277], ["N", "2i", 0.2821, 0.8387, 0.2996], ["N", "2i", 0.3779, 0.3606, 0.9452], ["I", "2i", 0.2369, 0.2316, 0.629]]}}, "values": {"formation_energy_eV_per_atom": -0.046, "energy_above_hull_meV_per_atom": 179, "cohesive_energy_eV_per_atom": 4.94, "band_gap_eV": 1.79, "gap_is_direct": false, "least_direct_gap_eV": 1.83, "density_g_per_cm3": 1.83, "volume_Å3_per_atom": 9.97, "magnetic_order": "none", "formation_energy_with_spin_orbit_eV_per_atom": -0.045, "band_gap_with_spin_orbit_eV": 1.57, "least_direct_gap_with_spin_orbit_eV": 1.6, "covalent_groups_of_non_metals_per_formula_unit": {"C14H14N3": 1}, "dimensions_of_bonding": 0, "is_polar": false, "nearest_neighbours_Å": {"C–H": 1.08, "C–N": 1.33, "C–C": 1.37, "H–I": 2.94}, "neighbours": {"C1 and C11": "3 H at 1.09 Å and 1 N at 1.45 to 1.47 Å", "C2, C4, C5, C9, C13 and C14": "1 H at 1.08 to 1.09 Å and 2 C at 1.37 to 1.41 Å (C–C–C 116 to 122°)", "C3 and C12": "1 N at 1.37 Å and 2 C at 1.39 to 1.41 Å", "C6 and C10": "1 H at 1.08 Å, 1 N at 1.34 to 1.35 Å and 1 C at 1.37 to 1.38 Å (N–C–C 121°)", "C7": "3 C (2 at 1.40 and 1 at 1.45 Å)", "C8": "2 N at 1.33 and 1.37 Å and 1 C at 1.45 Å", "H1, H2, H3, H4, H5, H6, H7, H8, H9, H10, H11, H12, H13 and H14": "1 C at 1.08 to 1.09 Å", "N1 and N2": "3 C at 1.34 to 1.47 Å", "N3": "2 C at 1.33 and 1.37 Å (105° apart)", "I": "7 H at 2.94 to 3.10 Å"}, "lowest_mixture_of_other_formulas": [{"formula": "C", "share_of_atoms": 0.406}, {"formula": "NH3", "space_group": "P2_13", "share_of_atoms": 0.25, "formation_energy_eV_per_atom": -0.365, "structure_is_from": "the Materials Project"}, {"formula": "NH4I", "space_group": "P4/nmm", "share_of_atoms": 0.188, "formation_energy_eV_per_atom": -0.499, "structure_is_from": "the Materials Project"}, {"formula": "CH4", "space_group": "I-43m", "share_of_atoms": 0.156, "formation_energy_eV_per_atom": -0.258, "structure_is_from": "the Materials Project"}], "energy_above_that_mixture_meV_per_atom": 179}, "measured": ["Measured at 291 K: a = 7.705 Å, b = 9.926 Å, c = 10.177 Å, α = 64.89°, β = 72.93° and γ = 76.39° (Wang, Acta Crystallographica E, 2010; COD 2224576). The relaxed volume is 4.5% smaller. In the measured cell, the relaxed fractional coordinates put every atom but H within 0.14 Å of its measured place, and every H within 0.78 Å. A measured place of H is often rough, above all where it was found with X-rays, which hardly see H and put it too near the atom that it is bonded to."], "notes_on_the_results": {"notes": ["DFT reaches this structure both by itself and after a learned potential has taken the relaxation's first steps. No distortion of lower symmetry was looked for, except any that an order of spins or orbitals brings, so the crystal may be unstable against one.", "The strongest bonds, judged by their lengths, form separate C₁₄H₁₄N₃ groups and single I atoms, and the shortest contact between those is H–H at 2.24 Å. That joins two of one kind of part, and not parts of different kinds. Between atoms other than H it is C–C at 3.27 Å.", "No moments survive from a start with parallel spins.", "The band gap is indirect, from a point near k = (−0.02, 0.32, 0.06) to the zone-boundary point k = (0.5, 0.5, 0.5). The least direct gap lies at the zone-boundary point k = (0.5, 0.5, 0.5). Here k is in the reciprocal axes of the conventional cell.", "In our tests on crystals of molecules, so narrow a gap in r²SCAN+rVV10 was typically 25 to 40% narrower than HSE06's, which may itself be too narrow."]}, "run_times": {"relaxation_and_ground_state": ["The learned potential PET-MAD, first guess at the structure, which DFT may not use (64 atoms): 61 s on 4 vCPUs (AMD EPYC).", "r²SCAN+rVV10 single point, 3 runs (64 atoms): from 12 s to 24 s (both of those: 18 k-points, spin-polarised) on 16 vCPUs, summing to 53 s.", "r²SCAN+rVV10 relaxation, 4 runs (64 atoms): from 29 s (72 k-points, 2 steps) to 43 s (18 k-points, 12 steps) on 16 vCPUs (Intel Xeon), summing to 2.5 min.", "r²SCAN+rVV10 single point with band energies, 3 runs (64 atoms, 3×3×3 k-mesh): from 18 s (bands at 78 k-points) to 32 s (bands at 66 k-points) on 16 vCPUs, summing to 79 s.", "r²SCAN+rVV10+SOC single point with band energies, 2 runs (64 atoms, 12 k-points): 19 s (bands at 12 k-points) and 49 s (with a search for the band edges over many further k-points) on 16 vCPUs.", "Together these used 98 vCPU-minutes."]}}